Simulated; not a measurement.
{"formula": "Cu2Se", "space_group": "C2/m", "property": "electric field gradients and quadrupole couplings", "method": {"name": "r²SCAN+rVV10", "program": "dft", "known_error": "In our tests on 74 crystals, 83 quadrupole couplings of various elements lay typically 10% from the measured ones, and within 25% four times in five, though small ones can be far off."}, "notes": ["The gradients are for atoms at rest. Vzz is the tensor's principal value of largest size. A coupling is the size of eQVzz/h, for the isotope's tabulated quadrupole moment Q (Stone, IAEA, INDC(NDS)-0833, 2021). A site's number counts its element's sites in the structure's order.", "The remaining notes are on the crystal's structure and ground state.", "r²SCAN+rVV10 puts Cu's and Ag's filled d levels too high, so such a compound's gap is typically 0.6 to 1.1 eV too narrow, and can close."], "caution": "Some of these results are doubtful; see the notes after them.", "values": {"sites": {"Cu1": {"Vzz_1e21_V_per_m2": 4.1, "asymmetry": 0.13, "Vzz_axis": "along c (towards a neighbouring Cu)", "isotope": "63Cu", "quadrupole_coupling_size_MHz": 21.8, "highest_NQR_line_MHz": 10.9}, "Cu2": {"Vzz_1e21_V_per_m2": 1.79, "asymmetry": 0.53, "Vzz_axis": "at 42° to its shortest bond (to Cu)", "isotope": "63Cu", "quadrupole_coupling_size_MHz": 9.52, "highest_NQR_line_MHz": 4.98}, "Se": {"Vzz_1e21_V_per_m2": 7.1, "asymmetry": 1.0}}}, "structure": {"cell": {"a": 7.514, "b": 3.819, "c": 6.861, "beta": 98.56}, "sites": [["Cu", "4i", 0.0103, 0, 0.3059], ["Cu", "4i", 0.3375, 0, 0.4365], ["Se", "4i", 0.3111, 0, 0.7914]], "relaxed_in": "r²SCAN+rVV10", "starting_structure": "a calculated one from the Alexandria database"}, "ground_state": {"method": "r²SCAN+rVV10", "program": "dft", "energy_above_hull_meV_per_atom": 52, "magnetic_order": "none"}, "notes_on_the_results": {"notes": ["By Löwdin's projections, Cu1's d orbitals hold 9.79 electrons, and dxy + dx²−y² − (dxz + dyz)/2 − dz² is −0.03, with z along the axis of Vzz; Cu2's d orbitals hold 9.81 electrons, and dxy + dx²−y² − (dxz + dyz)/2 − dz² is 0.00, with z along the axis of Vzz. These counts move charge from anions to cations, so they compare only between sites with like neighbours, and to about 0.03 electron. A positive imbalance makes Vzz more positive, but uneven p orbitals, which aren't counted, often outweigh it.", "At Se, a coarser mesh of k-points may change the gradient by up to a quarter, or by 0.04 × 10²¹ V/m² where it is small.", "Where the asymmetry is near 1, Vzz's sign and axis say little."]}, "run_times": {"this_property": ["r²SCAN+rVV10 single point with electric field gradients, 2 runs (6 atoms): 16 s (2,160 k-points) and 37 s (4,356 k-points) on 16 vCPUs (AMD EPYC).", "r²SCAN+rVV10 single point (6 atoms, 1,014 k-points): 16 s on 16 vCPUs (AMD EPYC).", "Together these used 18 vCPU-minutes."]}}